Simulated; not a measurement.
{"material": "amorphous TiO₂ on InAs", "family": "amorphous insulators on silicon, germanium and other cubic channels", "design": {"channel": "InAs", "host": "Ti", "guest": null, "share": 0.1, "nitrogen": 0}, "what": "one periodic stack of amorphous TiO₂ and InAs(001), with two interfaces", "formula": "In48Ti52As40O116", "method": "A stack is periodic, with two abrupt interfaces on InAs(001), and has no native oxide, interlayer, hydrogen or fixed charge. Both of the channel's faces end in In. The insulator has just enough extra anions to take the electrons of the faces' cut bonds. The insulator was melted and quenched between the faces by the learned potential PET-MAD, with every mass set to 25 u, under restraints that keep the channel whole, its back bonds free of anions, the anions apart and the film unpolarised. Then r²SCAN relaxed it for up to about eight steps at one k-point, with the channel's inner planes held, and lined up the two sides by the potentials at their atoms. The insulator's edges are medians over 6 cells of the glass alone, which PET-MAD quenched and r²SCAN relaxed. They are from PBE0 with 1/ε∞ of exact exchange, in one snapshot of PET-MAD's zero-point and 300 K vibrations. The channel's edges are HSE06's at r²SCAN's lattice, with the valence edge raised as spin–orbit coupling raises r²SCAN's. The code is our DFT code, but for the channel's lattice and spin–orbit shift and the glass's ε∞, which are VASP's.", "check_against_measurements": {"summary": "This method failed its check, against internal photoemission from one group on 12 channels and photoemission from seven groups on silicon. Between channels, a change in the insulator's conduction edge over the channel's valence edge was 0.68 eV off (root mean square), where 0.5 was allowed and predicting no change gives 0.70. A change of insulator was 0.69 eV off for electrons, against 0.64, and 0.87 for holes, against 0.92. Without silica, both were about twice as far off as predicting no change. Against internal photoemission, the conduction edges of insulators other than silica lay 0.5 eV too low on silicon, on average, and 0.5 eV too high on germanium. Barriers for holes were 0.7 eV too high on average, and Al₂O₃'s and HfO₂'s on silicon 0.9 to 2.3 eV too high. Nine of the alloy channels weren't compared, SiGe among them. The channel's gap, which the barrier for electrons subtracts, is unchecked, as are the density, the permittivity and the bonds.", "properties": {}}, "caveats": ["The potential feels no long-range field, and it sets where the ions near the interface end up, and so the interface's dipole. Melting eight pairs again in r²SCAN moved their mean barriers by up to 0.7 eV, and the standard errors leave that out.", "A stack has a gap if r²SCAN gives it over 0.3 eV at its one k-point. The others are averaged in, and the mean is unsound if they are the majority.", "By our own rule, a cell is partly crystallised if its cations' strongest Bragg peak is over half a perfect crystal's. Glassy ones have 0.15 to 0.4 of it, and some lie between.", "The hybrid's gaps of these glasses can miss those of real films by about 2 eV either way. Silica's is 9.9 eV against a measured 8.9 (Afanas'ev and Stesmans, 2000)."], "this_stack": {"electron_barrier_ev": 1.705, "hole_barrier_ev": 2.719, "r2scan_gap_at_one_k_point_ev": 1.197}, "mean_of_all_stacks": {"electron_barrier_ev": 1.914, "hole_barrier_ev": 2.511, "percent_with_a_gap": 100.0}, "partly_crystallised": false, "strongest_bragg_peak_of_the_cations": 0.156, "mean_atom_of_the_channel_faces": {"bonds_to_insulator_anions": 2.625, "bonds_to_insulator_cations": 0.375, "bonds_along_the_face": 0.0, "share_with_under_four_bonds": 0.0}, "largest_force_left_ev_angstrom": 0.085, "quench_ps": 14.1, "structure_from_learned_potential": {"lattice_angstrom": [[12.219, 0.0, 0.0], [0.0, 12.219, 0.0], [0.0, 0.0, 32.016]], "sites_fractional": [["In", 0.9848, 0.9668, 0.4731], ["In", 0.2756, 0.3117, 0.4758], ["In", 0.0397, 0.5435, 0.4813], ["In", 0.2983, 0.7435, 0.49], ["In", 0.4687, 0.9954, 0.4731], ["In", 0.7077, 0.2022, 0.4853], ["In", 0.5139, 0.513, 0.4662], ["In", 0.7217, 0.7677, 0.4794], ["As", 0.1168, 0.3902, 0.4289], ["As", 0.3582, 0.142, 0.4307], ["As", 0.1413, 0.8587, 0.4362], ["As", 0.3825, 0.6385, 0.424], ["As", 0.6388, 0.3648, 0.4317], ["As", 0.8752, 0.1273, 0.4329], ["As", 0.6126, 0.8885, 0.4264], ["As", 0.8721, 0.6358, 0.4366], ["In", 0.9983, 0.2497, 0.3828], ["In", 0.2423, 0.9984, 0.3841], ["In", 0.0009, 0.7506, 0.3846], ["In", 0.2519, 0.5052, 0.3813], ["In", 0.501, 0.2514, 0.3826], ["In", 0.7553, 0.0055, 0.3819], ["In", 0.5063, 0.7568, 0.3778], ["In", 0.7612, 0.5032, 0.3848], ["As", 0.125, 0.125, 0.3339], ["As", 0.375, 0.375, 0.3339], ["As", 0.125, 0.625, 0.3339], ["As", 0.375, 0.875, 0.3339], ["As", 0.625, 0.125, 0.3339], ["As", 0.875, 0.375, 0.3339], ["As", 0.625, 0.625, 0.3339], ["As", 0.875, 0.875, 0.3339], ["In", 0.0, 0.0, 0.2862], ["In", 0.25, 0.25, 0.2862], ["In", 0.0, 0.5, 0.2862], ["In", 0.25, 0.75, 0.2862], ["In", 0.5, 0.0, 0.2862], ["In", 0.75, 0.25, 0.2862], ["In", 0.5, 0.5, 0.2862], ["In", 0.75, 0.75, 0.2862], ["As", 0.125, 0.375, 0.2385], ["As", 0.375, 0.125, 0.2385], ["As", 0.125, 0.875, 0.2385], ["As", 0.375, 0.625, 0.2385], ["As", 0.625, 0.375, 0.2385], ["As", 0.875, 0.125, 0.2385], ["As", 0.625, 0.875, 0.2385], ["As", 0.875, 0.625, 0.2385], ["In", 0.0, 0.25, 0.1908], ["In", 0.25, 0.0, 0.1908], ["In", 0.0, 0.75, 0.1908], ["In", 0.25, 0.5, 0.1908], ["In", 0.5, 0.25, 0.1908], ["In", 0.75, 0.0, 0.1908], ["In", 0.5, 0.75, 0.1908], ["In", 0.75, 0.5, 0.1908], ["As", 0.125, 0.125, 0.1431], ["As", 0.375, 0.375, 0.1431], ["As", 0.125, 0.625, 0.1431], ["As", 0.375, 0.875, 0.1431], ["As", 0.625, 0.125, 0.1431], ["As", 0.875, 0.375, 0.1431], ["As", 0.625, 0.625, 0.1431], ["As", 0.875, 0.875, 0.1431], ["In", 0.9943, 0.0058, 0.0958], ["In", 0.2445, 0.2537, 0.0946], ["In", 0.0054, 0.4943, 0.0969], ["In", 0.2571, 0.7458, 0.0962], ["In", 0.4989, 0.0005, 0.0955], ["In", 0.7506, 0.2475, 0.0943], ["In", 0.4984, 0.5039, 0.0948], ["In", 0.7517, 0.7463, 0.095], ["As", 0.126, 0.3825, 0.0436], ["As", 0.3654, 0.1196, 0.048], ["As", 0.1379, 0.8857, 0.0549], ["As", 0.3781, 0.6287, 0.0436], ["As", 0.6357, 0.3879, 0.0482], ["As", 0.8638, 0.1151, 0.0439], ["As", 0.6192, 0.8682, 0.05], ["As", 0.8873, 0.6229, 0.0513], ["In", 0.9817, 0.2614, 0.0045], ["In", 0.2663, 0.9765, 0.9966], ["In", 0.0113, 0.7665, 0.01], ["In", 0.2353, 0.5292, 0.9944], ["In", 0.4792, 0.2746, 0.0153], ["In", 0.7378, 0.9752, 0.9957], ["In", 0.5134, 0.7462, 0.9951], ["In", 0.7731, 0.505, 0.9984], ["O", 0.1526, 0.2657, 0.7765], ["Ti", 0.8028, 0.5577, 0.8919], ["Ti", 0.6311, 0.3815, 0.5802], ["Ti", 0.3196, 0.725, 0.6854], ["O", 0.7923, 0.6913, 0.8016], ["O", 0.7694, 0.4458, 0.5777], ["Ti", 0.6942, 0.8154, 0.7897], ["O", 0.7021, 0.7242, 0.6877], ["O", 0.2008, 0.9035, 0.5606], ["Ti", 0.6541, 0.5962, 0.7167], ["O", 0.0218, 0.7575, 0.5808], ["O", 0.6139, 0.7221, 0.5914], ["Ti", 0.2443, 0.5523, 0.6274], ["Ti", 0.3182, 0.0614, 0.67], ["O", 0.3561, 0.6435, 0.7627], ["O", 0.5606, 0.1173, 0.5023], ["O", 0.4311, 0.0082, 0.7024], ["Ti", 0.3815, 0.3705, 0.9342], ["O", 0.3439, 0.4689, 0.5971], ["O", 0.0266, 0.9088, 0.7259], ["O", 0.9782, 0.9735, 0.5432], ["O", 0.0661, 0.4835, 0.9186], ["O", 0.2755, 0.4261, 0.8502], ["O", 0.0476, 0.7822, 0.8945], ["O", 0.7316, 0.894, 0.8409], ["Ti", 0.0864, 0.4205, 0.672], ["Ti", 0.7802, 0.7474, 0.954], ["O", 0.3711, 0.3925, 0.7575], ["Ti", 0.065, 0.8995, 0.5806], ["Ti", 0.9009, 0.237, 0.6748], ["O", 0.7625, 0.5348, 0.6801], ["O", 0.7949, 0.012, 0.6851], ["O", 0.863, 0.2033, 0.8936], ["O", 0.0724, 0.2828, 0.8718], ["O", 0.3692, 0.8935, 0.509], ["O", 0.7029, 0.5054, 0.7618], ["Ti", 0.6114, 0.1722, 0.9364], ["O", 0.7226, 0.2387, 0.9624], ["O", 0.3051, 0.9731, 0.6277], ["O", 0.124, 0.9292, 0.9605], ["O", 0.7547, 0.2939, 0.8079], ["O", 0.2014, 0.5968, 0.4969], ["O", 0.6844, 0.6724, 0.9862], ["O", 0.0395, 0.9512, 0.6339], ["Ti", 0.5739, 0.4039, 0.858], ["O", 0.4437, 0.1238, 0.8716], ["Ti", 0.9537, 0.9657, 0.6792], ["O", 0.3868, 0.1633, 0.7646], ["Ti", 0.0091, 0.1513, 0.8991], ["Ti", 0.3905, 0.5223, 0.7323], ["O", 0.7904, 0.0942, 0.5243], ["Ti", 0.7202, 0.8819, 0.6943], ["O", 0.3922, 0.6482, 0.5367], ["O", 0.9798, 0.5488, 0.5415], ["O", 0.6024, 0.0643, 0.9726], ["Ti", 0.0074, 0.4499, 0.8682], ["O", 0.1786, 0.5806, 0.5764], ["Ti", 0.049, 0.3822, 0.7574], ["O", 0.6201, 0.902, 0.7425], ["O", 0.5059, 0.9113, 0.8767], ["O", 0.5063, 0.7564, 0.9267], ["O", 0.1095, 0.482, 0.7244], ["O", 0.1555, 0.0685, 0.8903], ["O", 0.1579, 0.6227, 0.8694], ["O", 0.8674, 0.8435, 0.9857], ["O", 0.6149, 0.6933, 0.7607], ["O", 0.2045, 0.3807, 0.5303], ["O", 0.479, 0.4418, 0.8974], ["O", 0.3638, 0.3906, 0.9899], ["O", 0.6743, 0.3714, 0.6384], ["O", 0.8716, 0.4077, 0.8797], ["Ti", 0.3446, 0.7458, 0.8037], ["Ti", 0.5561, 0.046, 0.854], ["O", 0.2986, 0.5177, 0.9316], ["O", 0.0871, 0.5539, 0.6429], ["O", 0.7762, 0.954, 0.5985], ["Ti", 0.0248, 0.6116, 0.5873], ["Ti", 0.3892, 0.8822, 0.9195], ["O", 0.2016, 0.7894, 0.8082], ["O", 0.6314, 0.9154, 0.6519], ["O", 0.9722, 0.1125, 0.6877], ["O", 0.029, 0.1761, 0.951], ["Ti", 0.9091, 0.7365, 0.7717], ["O", 0.1122, 0.6555, 0.9718], ["Ti", 0.8145, 0.4605, 0.6303], ["Ti", 0.47, 0.2865, 0.7722], ["O", 0.285, 0.2632, 0.9162], ["O", 0.5998, 0.7317, 0.8365], ["O", 0.3234, 0.1937, 0.6454], ["Ti", 0.1175, 0.9192, 0.9071], ["Ti", 0.0402, 0.6336, 0.9215], ["Ti", 0.2428, 0.1405, 0.7756], ["O", 0.9132, 0.6644, 0.7212], ["O", 0.6748, 0.8761, 0.5354], ["O", 0.8526, 0.8723, 0.4936], ["O", 0.3747, 0.852, 0.9764], ["O", 0.4856, 0.2874, 0.592], ["O", 0.5973, 0.3071, 0.742], ["Ti", 0.6127, 0.2889, 0.6824], ["O", 0.8191, 0.176, 0.6313], ["Ti", 0.299, 0.132, 0.8924], ["Ti", 0.6151, 0.7989, 0.8901], ["O", 0.6646, 0.0867, 0.8897], ["Ti", 0.5274, 0.1598, 0.5584], ["O", 0.6338, 0.1107, 0.813], ["O", 0.2207, 0.392, 0.6516], ["Ti", 0.6349, 0.5959, 0.8087], ["Ti", 0.8786, 0.9483, 0.8449], ["Ti", 0.6191, 0.8709, 0.59], ["Ti", 0.8008, 0.3251, 0.9261], ["Ti", 0.7628, 0.364, 0.7586], ["O", 0.8964, 0.6398, 0.9439], ["Ti", 0.8463, 0.6799, 0.6719], ["O", 0.9453, 0.5936, 0.8681], ["O", 0.6051, 0.0739, 0.5912], ["O", 0.6439, 0.2758, 0.5414], ["O", 0.9647, 0.9905, 0.8906], ["O", 0.5237, 0.5377, 0.7079], ["O", 0.6996, 0.8688, 0.935], ["O", 0.4921, 0.2628, 0.9487], ["Ti", 0.1821, 0.3161, 0.8343], ["Ti", 0.7179, 0.068, 0.6347], ["Ti", 0.3468, 0.952, 0.5688], ["O", 0.8562, 0.0818, 0.8252], ["O", 0.8656, 0.8298, 0.6684], ["Ti", 0.2799, 0.5027, 0.5371], ["O", 0.6071, 0.6439, 0.5012], ["Ti", 0.4735, 0.8882, 0.7292], ["O", 0.9687, 0.8464, 0.8181], ["O", 0.1883, 0.0083, 0.791], ["O", 0.3877, 0.4331, 0.4985], ["Ti", 0.3753, 0.3281, 0.6308], ["O", 0.9032, 0.4037, 0.7631], ["O", 0.668, 0.2967, 0.8854], ["O", 0.7322, 0.6928, 0.8987], ["O", 0.5227, 0.5099, 0.814], ["O", 0.5535, 0.5005, 0.5653], ["O", 0.8842, 0.3728, 0.9724], ["O", 0.2612, 0.8581, 0.8951], ["O", 0.7368, 0.4762, 0.9342], ["O", 0.888, 0.6006, 0.6231], ["O", 0.3442, 0.0297, 0.934], ["O", 0.2133, 0.0642, 0.7165], ["O", 0.027, 0.658, 0.7931], ["Ti", 0.0814, 0.7336, 0.835], ["O", 0.6145, 0.1533, 0.6685], ["O", 0.2819, 0.7055, 0.633], ["O", 0.4216, 0.8637, 0.7831], ["Ti", 0.2909, 0.5578, 0.8759], ["O", 0.3707, 0.6679, 0.8512], ["O", 0.0771, 0.4283, 0.8155], ["Ti", 0.5364, 0.6416, 0.5522], ["O", 0.0281, 0.3037, 0.706], ["O", 0.2519, 0.8323, 0.7171], ["Ti", 0.8127, 0.9629, 0.5413], ["O", 0.8105, 0.8548, 0.7561], ["O", 0.4672, 0.3456, 0.673], ["O", 0.4736, 0.8838, 0.5832], ["O", 0.782, 0.2863, 0.7068], ["O", 0.3055, 0.5682, 0.6885], ["Ti", 0.165, 0.9348, 0.7418], ["O", 0.3907, 0.0896, 0.5553], ["O", 0.2624, 0.1852, 0.834], ["O", 0.4571, 0.7732, 0.6931], ["O", 0.6985, 0.5124, 0.8526], ["O", 0.504, 0.3022, 0.8258], ["Ti", 0.7456, 0.1807, 0.8441], ["O", 0.9371, 0.3757, 0.6431]]}, "structure_after_r2scan": {"lattice_angstrom": [[12.219, 0.0, 0.0], [0.0, 12.219, 0.0], [0.0, 0.0, 32.016]], "sites_fractional": [["In", 0.9863, 0.9642, 0.4709], ["In", 0.2786, 0.3052, 0.4751], ["In", 0.0402, 0.5322, 0.4805], ["In", 0.2842, 0.7448, 0.497], ["In", 0.4773, 0.9906, 0.4692], ["In", 0.7161, 0.1941, 0.4853], ["In", 0.5106, 0.513, 0.4644], ["In", 0.7248, 0.7613, 0.479], ["As", 0.1217, 0.3851, 0.428], ["As", 0.3608, 0.1383, 0.4301], ["As", 0.1421, 0.8552, 0.4355], ["As", 0.3748, 0.6432, 0.4271], ["As", 0.6395, 0.3634, 0.433], ["As", 0.8777, 0.1262, 0.4322], ["As", 0.6188, 0.8811, 0.4248], ["As", 0.874, 0.6297, 0.4372], ["In", 0.9994, 0.2506, 0.3822], ["In", 0.2423, 0.9965, 0.384], ["In", 0.9997, 0.7487, 0.3849], ["In", 0.2545, 0.5075, 0.3819], ["In", 0.5026, 0.253, 0.383], ["In", 0.7555, 0.0052, 0.3816], ["In", 0.5015, 0.752, 0.3787], ["In", 0.7579, 0.5008, 0.3851], ["As", 0.125, 0.125, 0.3339], ["As", 0.375, 0.375, 0.3339], ["As", 0.125, 0.625, 0.3339], ["As", 0.375, 0.875, 0.3339], ["As", 0.625, 0.125, 0.3339], ["As", 0.875, 0.375, 0.3339], ["As", 0.625, 0.625, 0.3339], ["As", 0.875, 0.875, 0.3339], ["In", 0.0, 0.0, 0.2862], ["In", 0.25, 0.25, 0.2862], ["In", 0.0, 0.5, 0.2862], ["In", 0.25, 0.75, 0.2862], ["In", 0.5, 0.0, 0.2862], ["In", 0.75, 0.25, 0.2862], ["In", 0.5, 0.5, 0.2862], ["In", 0.75, 0.75, 0.2862], ["As", 0.125, 0.375, 0.2385], ["As", 0.375, 0.125, 0.2385], ["As", 0.125, 0.875, 0.2385], ["As", 0.375, 0.625, 0.2385], ["As", 0.625, 0.375, 0.2385], ["As", 0.875, 0.125, 0.2385], ["As", 0.625, 0.875, 0.2385], ["As", 0.875, 0.625, 0.2385], ["In", 0.0, 0.25, 0.1908], ["In", 0.25, 0.0, 0.1908], ["In", 0.0, 0.75, 0.1908], ["In", 0.25, 0.5, 0.1908], ["In", 0.5, 0.25, 0.1908], ["In", 0.75, 0.0, 0.1908], ["In", 0.5, 0.75, 0.1908], ["In", 0.75, 0.5, 0.1908], ["As", 0.125, 0.125, 0.1431], ["As", 0.375, 0.375, 0.1431], ["As", 0.125, 0.625, 0.1431], ["As", 0.375, 0.875, 0.1431], ["As", 0.625, 0.125, 0.1431], ["As", 0.875, 0.375, 0.1431], ["As", 0.625, 0.625, 0.1431], ["As", 0.875, 0.875, 0.1431], ["In", 0.9941, 0.0056, 0.0957], ["In", 0.2468, 0.2507, 0.0939], ["In", 0.0049, 0.4949, 0.0956], ["In", 0.2586, 0.7435, 0.096], ["In", 0.5006, 0.9983, 0.0948], ["In", 0.7514, 0.2462, 0.094], ["In", 0.5012, 0.5005, 0.0944], ["In", 0.7541, 0.7439, 0.0944], ["As", 0.1251, 0.3774, 0.0425], ["As", 0.3654, 0.1145, 0.0463], ["As", 0.1384, 0.8846, 0.0548], ["As", 0.3778, 0.6231, 0.043], ["As", 0.6386, 0.3857, 0.0467], ["As", 0.8611, 0.1097, 0.0429], ["As", 0.62, 0.8639, 0.0487], ["As", 0.8901, 0.6243, 0.0484], ["In", 0.9817, 0.2537, 0.0035], ["In", 0.2659, 0.9669, 0.9952], ["In", 0.0155, 0.7711, 0.0061], ["In", 0.2367, 0.5203, 0.9935], ["In", 0.4824, 0.2696, 0.0152], ["In", 0.7374, 0.9694, 0.9934], ["In", 0.5149, 0.7374, 0.9945], ["In", 0.777, 0.5002, 0.9961], ["O", 0.1554, 0.2486, 0.7754], ["Ti", 0.8021, 0.5465, 0.89], ["Ti", 0.6296, 0.3723, 0.5785], ["Ti", 0.3132, 0.6998, 0.6917], ["O", 0.7916, 0.6771, 0.7995], ["O", 0.7685, 0.438, 0.5761], ["Ti", 0.6932, 0.8036, 0.7874], ["O", 0.7048, 0.7143, 0.6868], ["O", 0.2142, 0.8546, 0.5515], ["Ti", 0.6552, 0.5846, 0.7149], ["O", 0.0173, 0.7369, 0.573], ["O", 0.617, 0.7133, 0.5903], ["Ti", 0.242, 0.5346, 0.6284], ["Ti", 0.314, 0.0448, 0.6634], ["O", 0.3478, 0.6303, 0.7568], ["O", 0.5687, 0.1086, 0.5009], ["O", 0.4263, 0.9881, 0.6953], ["Ti", 0.3836, 0.3618, 0.9337], ["O", 0.345, 0.4553, 0.5973], ["O", 0.0204, 0.9125, 0.7199], ["O", 0.9912, 0.9566, 0.5415], ["O", 0.0638, 0.4722, 0.9175], ["O", 0.2748, 0.4121, 0.8489], ["O", 0.0482, 0.7687, 0.8922], ["O", 0.7344, 0.8824, 0.8378], ["Ti", 0.0849, 0.3969, 0.6701], ["Ti", 0.7799, 0.7392, 0.9514], ["O", 0.374, 0.3698, 0.7564], ["Ti", 0.0777, 0.8711, 0.5749], ["Ti", 0.8979, 0.2224, 0.669], ["O", 0.7627, 0.5241, 0.6779], ["O", 0.7996, 0.0046, 0.6826], ["O", 0.865, 0.1922, 0.8904], ["O", 0.0755, 0.268, 0.8709], ["O", 0.3797, 0.89, 0.5058], ["O", 0.7044, 0.4944, 0.7596], ["Ti", 0.6081, 0.1606, 0.9336], ["O", 0.7257, 0.2203, 0.9586], ["O", 0.2898, 0.9619, 0.6196], ["O", 0.1205, 0.9088, 0.959], ["O", 0.7565, 0.2807, 0.805], ["O", 0.1988, 0.5894, 0.4977], ["O", 0.6843, 0.6659, 0.9836], ["O", 0.0502, 0.916, 0.6287], ["Ti", 0.5733, 0.3926, 0.8559], ["O", 0.4536, 0.1184, 0.8766], ["Ti", 0.9566, 0.9529, 0.67], ["O", 0.392, 0.1404, 0.7634], ["Ti", 0.0105, 0.139, 0.898], ["Ti", 0.3952, 0.5005, 0.7317], ["O", 0.8008, 0.0837, 0.5244], ["Ti", 0.7261, 0.8734, 0.6933], ["O", 0.3909, 0.6418, 0.5378], ["O", 0.9846, 0.5205, 0.5418], ["O", 0.597, 0.0517, 0.9689], ["Ti", 0.0082, 0.4421, 0.8661], ["O", 0.1819, 0.5722, 0.577], ["Ti", 0.0488, 0.363, 0.7554], ["O", 0.6208, 0.8905, 0.7403], ["O", 0.5049, 0.9006, 0.8749], ["O", 0.5048, 0.7446, 0.9251], ["O", 0.1114, 0.4602, 0.7222], ["O", 0.1576, 0.0565, 0.8905], ["O", 0.1568, 0.6059, 0.8678], ["O", 0.8677, 0.8399, 0.981], ["O", 0.6137, 0.6818, 0.7585], ["O", 0.2086, 0.3726, 0.53], ["O", 0.4769, 0.4325, 0.8947], ["O", 0.3657, 0.3848, 0.989], ["O", 0.6724, 0.3629, 0.6367], ["O", 0.873, 0.3976, 0.8779], ["Ti", 0.3413, 0.731, 0.7999], ["Ti", 0.5588, 0.0364, 0.8544], ["O", 0.2983, 0.5076, 0.9299], ["O", 0.0855, 0.5314, 0.6416], ["O", 0.7811, 0.9461, 0.5981], ["Ti", 0.0269, 0.5922, 0.5856], ["Ti", 0.39, 0.8713, 0.9188], ["O", 0.2008, 0.7725, 0.8084], ["O", 0.6341, 0.904, 0.6511], ["O", 0.9819, 0.1014, 0.6683], ["O", 0.0264, 0.1639, 0.9501], ["Ti", 0.9084, 0.7216, 0.7702], ["O", 0.1112, 0.649, 0.9701], ["Ti", 0.8137, 0.4485, 0.6284], ["Ti", 0.4742, 0.2656, 0.7713], ["O", 0.2872, 0.2523, 0.9164], ["O", 0.6, 0.7215, 0.8336], ["O", 0.3281, 0.1773, 0.6403], ["Ti", 0.1181, 0.9056, 0.9051], ["Ti", 0.0398, 0.6224, 0.9209], ["Ti", 0.248, 0.1256, 0.7763], ["O", 0.9169, 0.6545, 0.7184], ["O", 0.6838, 0.8659, 0.5353], ["O", 0.8548, 0.8696, 0.4909], ["O", 0.3753, 0.8419, 0.9752], ["O", 0.4887, 0.2765, 0.5898], ["O", 0.5983, 0.2943, 0.7403], ["Ti", 0.612, 0.2776, 0.6807], ["O", 0.8061, 0.1724, 0.627], ["Ti", 0.3016, 0.1217, 0.8929], ["Ti", 0.613, 0.7867, 0.8888], ["O", 0.6715, 0.075, 0.8878], ["Ti", 0.53, 0.1482, 0.5563], ["O", 0.6311, 0.1013, 0.8121], ["O", 0.2179, 0.3688, 0.6494], ["Ti", 0.6341, 0.5849, 0.8068], ["Ti", 0.8805, 0.9364, 0.8414], ["Ti", 0.6247, 0.8612, 0.5891], ["Ti", 0.8017, 0.3133, 0.9242], ["Ti", 0.7642, 0.352, 0.7558], ["O", 0.8943, 0.6281, 0.9417], ["Ti", 0.847, 0.6683, 0.6699], ["O", 0.9451, 0.5837, 0.8657], ["O", 0.6054, 0.0589, 0.5894], ["O", 0.6491, 0.265, 0.5409], ["O", 0.967, 0.9788, 0.8869], ["O", 0.5263, 0.5219, 0.7065], ["O", 0.6969, 0.8583, 0.9314], ["O", 0.4968, 0.2594, 0.9486], ["Ti", 0.1821, 0.3018, 0.8331], ["Ti", 0.714, 0.0582, 0.6332], ["Ti", 0.3534, 0.9371, 0.564], ["O", 0.8568, 0.0688, 0.8212], ["O", 0.8652, 0.8188, 0.6647], ["Ti", 0.2813, 0.4958, 0.5364], ["O", 0.6035, 0.6416, 0.5003], ["Ti", 0.4742, 0.8755, 0.7257], ["O", 0.9689, 0.8312, 0.8147], ["O", 0.1857, 0.9945, 0.7868], ["O", 0.3874, 0.429, 0.4968], ["Ti", 0.3767, 0.3151, 0.6283], ["O", 0.9039, 0.393, 0.7609], ["O", 0.6693, 0.2867, 0.8825], ["O", 0.7312, 0.6817, 0.8965], ["O", 0.5225, 0.4962, 0.8104], ["O", 0.5533, 0.4906, 0.5618], ["O", 0.8836, 0.3622, 0.97], ["O", 0.2627, 0.8471, 0.8938], ["O", 0.737, 0.4649, 0.9323], ["O", 0.8897, 0.587, 0.6216], ["O", 0.3425, 0.0188, 0.9341], ["O", 0.2139, 0.0514, 0.7105], ["O", 0.0262, 0.6415, 0.7909], ["Ti", 0.0795, 0.7164, 0.8334], ["O", 0.6104, 0.1411, 0.6675], ["O", 0.2707, 0.6858, 0.6392], ["O", 0.4177, 0.8486, 0.7786], ["Ti", 0.2918, 0.5444, 0.874], ["O", 0.371, 0.652, 0.8466], ["O", 0.0774, 0.4112, 0.8137], ["Ti", 0.536, 0.6342, 0.5513], ["O", 0.0228, 0.2834, 0.7053], ["O", 0.2377, 0.8115, 0.7176], ["Ti", 0.8225, 0.9525, 0.541], ["O", 0.8109, 0.8402, 0.7535], ["O", 0.4667, 0.3315, 0.6714], ["O", 0.4769, 0.874, 0.5817], ["O", 0.782, 0.2748, 0.7044], ["O", 0.3114, 0.5373, 0.6875], ["Ti", 0.1601, 0.929, 0.7359], ["O", 0.3952, 0.0782, 0.5526], ["O", 0.2676, 0.1697, 0.8333], ["O", 0.4495, 0.7566, 0.6928], ["O", 0.6969, 0.5013, 0.8507], ["O", 0.5034, 0.2885, 0.8247], ["Ti", 0.749, 0.1687, 0.8418], ["O", 0.936, 0.3583, 0.6404]]}, "definitions": "The barrier for holes is the channel's valence edge less the insulator's, and that for electrons is the insulator's conduction edge less the channel's. By our own rule, the glass's valence edge passes over one filled level for every 20 anions, which in oxides usually puts it 0.2 to 0.7 eV under the highest, and with nitrogen can put it further. Its conduction edge passes over up to as many empty levels that are spread over fewer than ten atoms.", "run_times": ["r²SCAN and HSE06 on the channel's crystal in our DFT code (8 atoms): 52 s on 16 vCPUs (AMD EPYC).", "melt, quench and vibrations of the glass with PET-MAD, 6 runs (105 atoms): 1,273 to 3,228 s each on 4 vCPUs (AMD EPYC, Intel Xeon).", "r²SCAN relaxation of the glass in our DFT code, 6 runs (105 atoms): 143 to 1,404 s each on 16 vCPUs (AMD EPYC, Intel Xeon).", "levels of the glass in our DFT code, once with HSE06 and twice with dielectric-dependent PBE0, 6 runs (105 atoms): 282 to 732 s each on 16 vCPUs (AMD EPYC).", "melt and quench of the insulator on the channel with PET-MAD, 10 runs (256 atoms): 581 to 4,197 s each on 16 vCPUs (AMD EPYC, Intel Xeon).", "r²SCAN relaxation of the stack in our DFT code, 10 runs (256 atoms): 304 to 1,620 s each on 16 vCPUs (AMD EPYC, Intel Xeon)."]}